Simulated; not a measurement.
{"formula": "Hg7InS6Cl5", "space_group": "P-1", "property": "the gap in a hybrid made for molecules, with unscreened exchange at long range", "method": {"name": "a long-range corrected hybrid, starting from the crystal as relaxed in r²SCAN+rVV10", "program": "dft", "settings": {"hybrid": "CAM-B3LYP"}, "run_in": "CAM-B3LYP", "as_run": ["The DFT code calculated the crystal as relaxed in r²SCAN+rVV10, with no atom moved, in CAM-B3LYP, which has 19% exact exchange at short range and 65% at long range, with parameters fitted to molecules."], "in_general": "CAM-B3LYP (Yanai et al., 2004) and LC-ωPBE (Vydrov and Scuseria, 2006) lack a crystal's screening. Spin–orbit coupling and zero-point motion are left out. Allowing for those, in our tests CAM-B3LYP's gaps were 1 to 3 eV too wide in semiconductors and main-group oxides, and LC-ωPBE's 4 to 5, reaching 5 and 7 with partly filled d shells. CAM-B3LYP was within about 1 eV in alkali halides and alkaline-earth fluorides. The DFT code gives the levels and the moments. Our own scripts find the band edges, taking levels between the k-mesh's points from a like hybrid of shorter range."}, "notes": ["The DFT code calculated the crystal as relaxed in r²SCAN+rVV10, with no atom moved, in CAM-B3LYP, which has 19% exact exchange at short range and 65% at long range, with parameters fitted to molecules."], "structure": {"cell": {"a": 7.41, "b": 10.382, "c": 13.747, "alpha": 108.74, "beta": 104.99, "gamma": 93.9}, "sites": [["Hg", "1a", 0, 0, 0], ["Hg", "1h", 0.5, 0.5, 0.5], ["Hg", "2i", 0.0277, 0.3893, 0.663], ["Hg", "2i", 0.2147, 0.368, 0.9444], ["Hg", "2i", 0.2887, 0.1239, 0.5617], ["Hg", "2i", 0.3125, 0.7139, 0.9404], ["Hg", "2i", 0.3703, 0.9571, 0.23], ["Hg", "2i", 0.3762, 0.4589, 0.2306], ["In", "2i", 0.1185, 0.8624, 0.6763], ["S", "2i", 0.0432, 0.4995, 0.8512], ["S", "2i", 0.1292, 0.2899, 0.5064], ["S", "2i", 0.1307, 0.8324, 0.0657], ["S", "2i", 0.3609, 0.6249, 0.3924], ["S", "2i", 0.3672, 0.2696, 0.0732], ["S", "2i", 0.396, 0.9311, 0.6015], ["Cl", "2i", 0.0261, 0.9215, 0.3282], ["Cl", "2i", 0.1372, 0.2059, 0.2489], ["Cl", "2i", 0.2611, 0.6454, 0.6687], ["Cl", "2i", 0.3226, 0.9748, 0.8674], ["Cl", "2i", 0.4829, 0.3191, 0.8301]], "relaxed_in": "r²SCAN+rVV10", "starting_structure": "a measured one from the Crystallography Open Database"}, "values": {"band_gap_by_CAM-B3LYP_in_eV": 5.16}, "notes_on_the_results": {"notes": ["Band gap (CAM-B3LYP): 5.16 eV, indirect, from the zone-boundary point k = (0, 0.5, −0.5) to Γ. The least direct gap is 5.19 eV, at Γ. r²SCAN+rVV10's own gap is 1.86 eV, and its least direct gap is 1.89 eV. Here k is in the reciprocal axes of the conventional cell."]}, "run_times": {"this_calculation": ["CAM-B3LYP single point (38 atoms, 6 k-points): 3.7 min on 32 vCPUs (AMD EPYC).", "The DFT code, double-range-separated hybrid single point with band energies (38 atoms, 6 k-points, bands at 6 k-points): 11 min on 32 vCPUs (AMD EPYC).", "Together these used 8.0 vCPU-hours."]}}